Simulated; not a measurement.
{"formula": "C18H4N2O4", "space_group": "P2_1/c", "property": "effective masses", "method": {"name": "r²SCAN+rVV10 without spin–orbit coupling or phonons, as the bare bands' conductivity masses, averaged over each edge's carriers at 300 K", "program": "The DFT code and BoltzTraP2 26.3.1"}, "notes": ["A carrier's mass is the harmonic mean over directions.", "The distance to the next band is the least at one k-point, among the states within 0.1 eV of the edge.", "Values are capped at 50 mₑ. A heavier mass is only rough, and the interpolation's noise can make it far too light.", "Coordinates of k are in the reciprocal axes of the conventional cell."], "caution": "Some of these results are doubtful; see the notes after them.", "values": {"electron_mass_mₑ": 2.7, "electron_masses_by_direction_mₑ": {"along b": 0.99, "along c": 11, "normal to the bc plane": "over 50"}, "electron_density_of_states_mass_mₑ": 5.0, "effective_density_of_conduction_states_at_300_K_per_cm3": 2.8e+20, "conduction_bottom_at": "zone-boundary point k = (0.5, 0, 0)", "distance_to_the_next_conduction_band_eV": 0.0, "hole_mass_mₑ": 8.2, "hole_masses_by_direction_mₑ": {"along b": 4.3, "at 5° from c": 9.7, "at 5° from the normal to the bc plane": 36}, "hole_density_of_states_mass_mₑ": 11, "effective_density_of_valence_states_at_300_K_per_cm3": 9.6e+20, "valence_top_at": "near k = (0, 0.33, 0)", "distance_to_the_next_valence_band_eV": 0.0}, "structure": {"cell": {"a": 10.95, "b": 6.545, "c": 9.122, "beta": 100.56}, "sites": [["C", "4e", 0.0241, 0.1411, 0.1275], ["C", "4e", 0.0664, 0.0184, 0.5244], ["C", "4e", 0.1105, 0.2002, 0.5979], ["C", "4e", 0.1159, 0.6812, 0.419], ["C", "4e", 0.1543, 0.6268, 0.9979], ["C", "4e", 0.2373, 0.2347, 0.6442], ["C", "4e", 0.2805, 0.5943, 0.0457], ["C", "4e", 0.3224, 0.0863, 0.6194], ["C", "4e", 0.4522, 0.1122, 0.6702], ["H", "4e", 0.2684, 0.1235, 0.2003], ["H", "4e", 0.3449, 0.7111, 0.0248], ["O", "4e", 0.0583, 0.5247, 0.681], ["O", "4e", 0.1886, 0.5524, 0.393], ["N", "4e", 0.4416, 0.6252, 0.7893]], "relaxed_in": "r²SCAN+rVV10", "starting_structure": "a measured one from the Crystallography Open Database"}, "ground_state": {"method": "r²SCAN+rVV10", "program": "dft", "energy_above_hull_meV_per_atom": 354, "magnetic_order": "none"}, "notes_on_the_results": {"notes": ["Electrons, whose edge lies at the zone-boundary point k = (0.5, 0, 0): 0.99 mₑ along b, 10.9 along c and 170 normal to the bc plane, with a harmonic mean of 2.70. Their density-of-states mass, with all bands and valleys, is 5.00 mₑ. At the edge's own wavevector, the next band lies 0.15 eV higher. Among the states within 0.1 eV of the edge, that vertical distance falls to zero.", "The gap of these bands, 1.41 eV, is well under HSE06's with spin–orbit coupling, 2.40, so their edges may be other states than the real ones, or have other shapes.", "The remaining notes are on the crystal's structure and ground state.", "In our tests on crystals of molecules, so narrow a gap in r²SCAN+rVV10 was typically 25 to 40% narrower than HSE06's, which may itself be too narrow."], "on_the_method": {"known_error": "We have no test on crystals of molecules or on bands as narrow as its holes', whose masses depend strongly on the functional, and whose real carriers often hop as small polarons."}}, "run_times": {"this_property": ["r²SCAN+rVV10 single point with band energies, 7 runs (56 atoms, 18 k-points): from 8 s (bands at 28 k-points) to 90 s (bands at 189 k-points) on 16 vCPUs, summing to 4.6 min.", "BoltzTraP2, band interpolation and Boltzmann transport (56 atoms, 6 bands, 466 irreducible k-points): 9 s on 4 vCPUs (AMD EPYC).", "Together these used 75 vCPU-minutes."]}}